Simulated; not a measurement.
{"material": "amorphous Sb₅₀Ge₁₇Se₃₃", "family": "infrared chalcogenide glasses", "design": {"base": "Sb", "second": "Ge", "second_percent": 17, "third": "Se", "third_percent": 33, "fourth": null, "fourth_percent": 0}, "nominal_atomic_percent": {"Ge": 17.0, "Sb": 50.0, "Se": 33.0}, "method": "One cell of this glass, which learned potentials quenched from the melt and DFT then relaxed. One cell's values scatter about the glass's. The melts were cooled under a load, which was chosen to bring six trial glasses near their measured densities. So fast a quench leaves more disorder than a real glass has, and the composition may really crystallise or unmix. VASP then calculated the cells in r²SCAN+rVV10 at one k-point, without spin. A learned potential proposes how the ions follow a strain or a field, and directions in which it slides are pinned. That can leave one cell's modulus a fifth too high. The moduli are Voigt's averages, an upper bound. Neighbours are counted within 0.4 Å of the sum of their covalent radii but not across four-membered rings, and their means are over the atoms. The mean bond length averages each kind of bond's median. The formation energy is from the elements' crystals and molecules, with no correction. The electrons' responses are plain r²SCAN's. The spectrum is of independent electrons on a finer mesh, with the empty bands raised by HSE06's shift. Tauc's line is fitted where α is 100,000 to 400,000 per cm. The index is at 1550 nm, from that spectrum alone. The index leaves out the defects' absorption, below the Tauc gap or under 0.25 eV in r²SCAN. A nearly gapless cell's index can be a fifth from the others'.", "check_against_measurements": {"summary": "Against measurements on chalcogenide films and glasses, this method's mean error, and its root-mean-square error in a change, were: density 3% low and 4% (32 cases, and 1 with no value); Young's modulus 14% low and 20% (32 cases); index 7% high and 11% (18 cases); dielectric constant κ 4% high and 24% (8 cases, and 2 with no value); Tauc gap 22% low and 29% (27 cases). Over amorphous materials of all sorts, they were 1% high and 2% for 50 bond lengths, and 1% high and 13% for 53 coordination numbers. Between like materials the Tauc gap did no better than predicting no change. There were too few cases to judge dielectric constant κ. No formation energy or thermal conductivity was compared.", "properties": {"density": {"bar": "met", "least_change_taken_as_resolved": "10%"}, "Young's modulus": {"bar": "missed, with an error in a change of 20%, against a bar of 13% and 44% for predicting no change", "least_change_taken_as_resolved": "22%"}, "refractive index": {"bar": "missed, with an error in a change of 11%, against a bar of 3.5% and 22% for predicting no change", "least_change_taken_as_resolved": "13%"}, "mean bond length": {"bar": "missed, with an error in a change of 2.7% among films, against a bar of 2% and 22% for predicting no change", "least_change_taken_as_resolved": "4%"}, "mean coordination number": {"bar": "missed, with an error in a change of 13% (15% among films), against a bar of 10% and 69% for predicting no change", "least_change_taken_as_resolved": "17%"}}, "failed": {"Tauc gap, between like materials": "an error in a change of 29%, against a bar of 9% and 24% for predicting no change"}}, "atoms_in_the_cell": {"Ge": 17, "Sb": 50, "Se": 33}, "density_g_per_cm3": 5.494, "youngs_modulus_gpa": 24.691, "mean_coordination": 2.94, "mean_bond_length_angstrom": 2.688, "formation_energy_ev_per_atom": -0.026, "refractive_index": 4.404, "tauc_gap_ev": 0.432, "bulk_modulus_gpa": 18.709, "shear_modulus_gpa": 9.645, "hse06_gap_between_levels_at_gamma_ev": 0.551, "failures": ["It gave no response to a field. Its ε∞ was very uneven or far too large, as a level in the gap can make it, and is left out."], "structure_from_the_learned_potential": {"cubic_cell_side_angstrom": 14.348, "positions_angstrom": {"Ge": [[4.345, 9.757, 13.747], [7.303, 9.884, 1.859], [7.286, 2.668, 9.784], [13.839, 7.229, 5.033], [12.085, 8.895, 11.122], [5.466, 6.653, 1.463], [6.673, 6.29, 8.375], [7.385, 5.619, 2.622], [14.009, 14.298, 8.6], [0.471, 11.208, 12.65], [8.919, 4.207, 1.301], [3.45, 14.04, 9.344], [12.876, 0.258, 12.265], [2.799, 1.842, 3.755], [5.041, 2.961, 1.551], [5.293, 0.42, 6.159], [5.0, 2.998, 10.716]], "Sb": [[8.731, 11.098, 10.058], [13.416, 11.546, 2.949], [10.06, 13.53, 1.408], [10.817, 12.913, 11.554], [8.635, 2.027, 2.795], [2.986, 2.344, 8.985], [6.154, 8.956, 4.15], [5.975, 9.244, 10.011], [9.868, 9.062, 2.064], [10.132, 7.2, 14.169], [6.296, 3.539, 3.881], [10.016, 11.878, 3.75], [1.434, 8.018, 10.846], [4.331, 5.503, 11.412], [10.792, 5.36, 5.35], [12.581, 1.699, 4.407], [1.443, 9.687, 7.689], [7.429, 14.312, 9.687], [6.58, 8.366, 14.131], [7.536, 3.921, 7.413], [12.814, 14.199, 1.919], [13.526, 4.154, 13.787], [1.508, 5.402, 2.18], [11.329, 13.764, 5.586], [14.26, 5.575, 10.278], [12.938, 7.927, 13.493], [9.948, 5.411, 8.103], [6.778, 12.402, 0.962], [6.635, 1.525, 14.324], [2.924, 6.206, 9.047], [11.426, 13.402, 8.534], [1.984, 12.152, 6.237], [9.938, 2.603, 5.274], [9.452, 3.053, 11.347], [8.725, 0.408, 12.205], [4.301, 1.33, 12.637], [4.719, 7.983, 7.672], [10.374, 11.233, 13.976], [12.857, 9.97, 7.627], [6.925, 6.677, 11.027], [5.173, 13.33, 11.235], [12.709, 3.217, 8.671], [0.207, 1.916, 6.852], [7.631, 4.052, 13.325], [1.734, 12.632, 2.461], [1.979, 6.602, 13.3], [2.141, 4.309, 4.895], [3.386, 7.483, 2.969], [8.582, 7.38, 4.173], [7.291, 12.573, 4.405]], "Se": [[1.082, 0.226, 4.173], [14.006, 1.543, 10.459], [7.649, 0.112, 6.211], [6.927, 10.573, 5.997], [8.565, 7.599, 7.715], [13.15, 10.51, 0.064], [3.802, 9.857, 11.366], [4.72, 0.328, 3.877], [7.747, 11.697, 13.056], [11.063, 5.248, 1.343], [13.116, 11.034, 10.718], [1.384, 12.786, 9.426], [4.483, 2.545, 6.882], [12.181, 5.439, 11.945], [2.88, 1.89, 1.394], [11.977, 2.01, 13.645], [9.698, 8.983, 11.369], [0.436, 13.633, 13.262], [12.04, 8.674, 5.483], [12.429, 7.66, 9.086], [10.63, 1.524, 8.613], [4.339, 5.689, 4.864], [4.497, 12.888, 7.442], [13.368, 5.044, 5.936], [2.991, 11.07, 4.108], [13.902, 7.113, 2.678], [9.739, 10.972, 7.792], [13.41, 12.152, 5.639], [1.235, 3.948, 12.098], [4.295, 11.979, 0.297], [4.436, 4.878, 0.252], [2.379, 8.916, 0.433], [1.616, 7.79, 5.905]]}}, "structure_relaxed_by_dft": {"cubic_cell_side_angstrom": 14.424, "positions_angstrom": {"Ge": [[4.397, 9.731, 13.917], [7.372, 9.918, 1.994], [7.202, 2.764, 9.954], [13.834, 7.168, 5.131], [12.097, 9.039, 11.174], [5.508, 6.722, 1.58], [6.653, 6.344, 8.355], [7.404, 5.644, 2.748], [14.05, 13.972, 8.727], [0.553, 11.052, 12.701], [8.854, 4.222, 1.318], [3.42, 13.988, 9.35], [13.098, 14.318, 12.898], [2.837, 1.877, 3.862], [5.023, 3.016, 1.576], [5.318, 0.457, 6.224], [4.839, 2.931, 10.778]], "Sb": [[8.876, 11.335, 10.076], [13.637, 11.528, 2.919], [10.025, 13.614, 1.372], [10.862, 13.002, 11.527], [8.376, 1.966, 2.73], [2.737, 2.17, 9.011], [6.248, 9.109, 4.351], [5.976, 9.298, 10.177], [10.012, 9.293, 2.153], [10.187, 7.368, 14.414], [6.221, 3.572, 3.973], [10.382, 12.44, 4.0], [1.362, 8.011, 10.944], [4.345, 5.518, 11.43], [10.791, 5.198, 5.373], [12.926, 1.774, 3.283], [1.558, 9.732, 7.66], [7.376, 0.056, 9.769], [6.666, 8.413, 14.311], [7.44, 3.915, 7.523], [12.821, 13.954, 1.443], [13.478, 4.307, 13.799], [1.574, 5.435, 2.337], [11.974, 0.154, 5.554], [14.164, 5.737, 10.236], [12.941, 8.005, 13.539], [9.902, 5.248, 8.146], [6.733, 12.442, 1.079], [6.562, 1.506, 14.387], [2.859, 6.25, 9.114], [11.229, 13.784, 8.564], [1.948, 12.208, 6.147], [10.39, 2.451, 4.613], [9.443, 3.116, 11.46], [8.744, 0.422, 12.269], [4.221, 1.261, 12.745], [4.651, 8.07, 7.851], [10.277, 11.29, 14.01], [13.058, 10.023, 7.663], [6.938, 6.659, 11.029], [5.152, 13.409, 11.293], [12.957, 2.925, 8.986], [0.171, 1.527, 7.005], [7.555, 4.068, 13.414], [1.802, 12.866, 2.401], [2.029, 6.446, 13.304], [2.174, 4.352, 5.041], [3.431, 7.571, 3.066], [8.661, 7.513, 4.238], [7.572, 12.783, 4.522]], "Se": [[1.083, 0.255, 4.249], [14.015, 1.078, 10.635], [7.714, 0.353, 6.187], [7.311, 10.72, 6.103], [8.54, 7.589, 7.554], [13.19, 10.59, 0.033], [3.838, 9.862, 11.566], [4.704, 0.295, 3.936], [7.678, 11.721, 13.205], [11.038, 5.269, 1.386], [13.198, 11.109, 10.776], [1.502, 12.501, 9.411], [4.396, 2.525, 7.015], [12.106, 5.599, 11.924], [2.836, 1.976, 1.484], [12.157, 2.119, 13.693], [9.704, 9.133, 11.258], [0.97, 13.466, 13.066], [12.115, 8.718, 5.569], [12.39, 7.806, 9.116], [10.571, 2.217, 8.373], [4.37, 5.73, 5.014], [4.692, 12.985, 7.538], [13.312, 4.971, 6.023], [2.871, 11.097, 3.998], [13.924, 6.993, 2.77], [10.219, 11.466, 7.835], [13.675, 12.24, 5.553], [1.065, 3.988, 12.035], [4.284, 11.97, 0.373], [4.427, 4.983, 0.305], [2.457, 8.771, 0.482], [1.551, 7.672, 6.007]]}}, "run_times": ["melt and quench on a learned NEP in LAMMPS, and an anneal on PET-MAD-S 1.6, 6 runs (100 atoms): 743 to 1,254 s each on 4 vCPUs (AMD EPYC, Intel Xeon).", "r²SCAN+rVV10 relaxation in VASP, 6 runs (100 atoms): 635 to 1,038 s each on 16 vCPUs (AMD EPYC, Intel Xeon).", "r²SCAN response to a field in VASP, 2 runs (100 atoms): 3,719 to 5,805 s each on 16 vCPUs (AMD EPYC, Intel Xeon).", "a step, with no result: 326 s on 16 vCPUs (AMD EPYC).", "r²SCAN+rVV10 elastic constants in VASP, 6 runs (100 atoms): 651 to 1,235 s each on 16 vCPUs (AMD EPYC, Intel Xeon).", "HSE06 levels in VASP, 4 runs (100 atoms): 144 to 218 s each on 16 vCPUs (AMD EPYC, Intel Xeon).", "r²SCAN optical spectrum in VASP, 4 runs (100 atoms): 377 to 617 s each on 16 vCPUs (AMD EPYC, Intel Xeon).", "r²SCAN response to a field in VASP, with no result, 2 runs: 71 to 114 s each on 16 vCPUs (AMD EPYC)."]}